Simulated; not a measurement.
{"formula": "Y(BH4)3", "space_group": "Fm-3c", "property": "point defect", "of": {"defect": "Mn on Y's site"}, "method": {"name": "r²SCAN supercell at one k-point, searched from several starting structures in PBEsol, corrected for its size, and set against HSE06's band edges", "program": "VASP 6.6.1, with our DFT code for the band edges and the permittivity, and pydefect 0.10.1 for the correction", "known_error": "Twenty-nine levels of Ti to Cu, nearly all in tetrahedral semiconductors, were 0.2 eV from measured ones on average, but both in gaps of over 3.5 eV were 0.8 too high; formation energies were 0.5 eV off for Schottky and Frenkel pairs, nearly all in halides, and a like calculation of neutral oxygen vacancies was 0.8 eV off."}, "notes": ["Only the nearest neighbours are listed, so longer bonds may be left out.", "The remaining notes are on the crystal's structure and ground state.", "The gap in r²SCAN is typically 20 to 30% too narrow, by our tests."], "caution": "Some of these results are doubtful; see the notes after them.", "values": {"stable_charges": null, "transition_levels": null, "formation_energy_with_fermi_level_at_valence_band_top_eV": null, "formation_energy_with_fermi_level_in_mid_gap_eV": null}, "structure": {"cell": {"a": 10.993}, "sites": [["Y", "8b", 0, 0, 0], ["B", "24c", 0.25, 0, 0], ["H", "96i", 0, 0.0927, 0.1886]], "relaxed_in": "r²SCAN", "starting_structure": "a calculated one from the Open Quantum Materials Database"}, "ground_state": {"method": "r²SCAN", "program": "our DFT code", "energy_above_hull_meV_per_atom": 0, "magnetic_order": "none"}, "notes_on_the_results": {"notes": ["Charges from +4 to −2 were calculated, in a supercell of 128 atoms whose images lie 11.0 Å apart. There, at one mean-value k-point, away from Γ, VASP relaxed 40 defect structures with PBEsol, and then, with r²SCAN, the best at each charge that the defect held. A relaxation stops, often at its first step in the second functional, once it is predicted to gain under 4 meV more in the first or 8 meV in the second, and that gain is counted. One that runs out of steps may have up to 50 meV left. The size correction (after Kumagai and Oba) uses a static permittivity of 5.0.", "The band edges are HSE06's, by our DFT code, 5.9 eV apart. Aligned by the mean electrostatic potential, HSE06's valence-band top lies 0.54 eV below r²SCAN's, and its conduction-band bottom 0.28 eV above r²SCAN's, whose gap is 5.07 eV with the supercell's settings. Unless it is said below, a deep level stays put while those edges move, so its depth changes by that edge's shift.", "The defect's levels aren't settled, since at a charge of +4, +3, +2 and +1 the whole cell rearranged. Started from the same rearrangement, the perfect supercell gains nothing that matters in PBEsol, so the rearrangement is the defect's own, and reaches too far for this cell.", "The study goes on without counting those runs of the defect, so none of the numbers below is settled. That leaves no calculated state at a charge of +4, +3 and +1, though one there may be stable. It may lie far lower, so any formation energy below may be far too high, and any charge beyond those that were calculated is a guess. As the Fermi level rises through the gap, the defect's charge goes from +2 to 0, then −1. (+2/0) isn't settled: at a charge of +1, a state that holds its electron may be missing. Whatever that state's energy, the charges +2 and 0 cross 1.80 eV above the valence-band top and 4.09 eV below the conduction-band bottom. The charge of 0 may not be stable at all, since the state at a charge of +1 may lie lower. (0/−1) lies 2.15 eV above the valence-band top and 3.74 eV below the conduction-band bottom.", "At a charge of +2, with two unpaired electrons and 86% of the atoms' spin on one Mn, it has 9 H at 1.53 to 2.05 Å and 4 B at 2.22 to 2.69 Å, where Y had 12 H at 2.31 Å and 6 B at 2.75 Å (of which 2 B are now 4.06 to 4.33 Å away and 3 H are now 2.98 to 3.48 Å away), and lies 0.6 Å off the site, and one H atom has moved 1.8 Å off its site. At a charge of 0, with four unpaired electrons and 92% of the atoms' spin on one Mn, it has 9 H at 1.81 to 2.29 Å and 5 B at 2.47 to 2.88 Å, where Y had 12 H at 2.31 Å and 6 B at 2.75 Å (of which 1 B is now 2.98 Å away and 3 H are now 2.76 to 2.99 Å away), and lies 0.3 Å off the site, and 2 H atoms have moved 0.6 to 0.7 Å off their sites. At a charge of −1, with five unpaired electrons and 96% of the atoms' spin on one Mn, it has 11 H at 2.17 to 2.54 Å and 6 B at 2.58 to 2.92 Å, where Y had 12 H at 2.31 Å and 6 B at 2.75 Å (of which 1 H is now 2.75 Å away).", "Formation energy, not settled: 4.43 eV with the Fermi level in mid-gap (1.62 eV at the valence-band top and 1.48 eV at the conduction-band bottom), with chemical potentials, counted from the elements at 0 K, of −0.68 eV for Mn and −2.28 eV for Y, in equilibrium with solid YH₃ from the Materials Project, solid MnB from the Materials Project and solid YB₄ from the Materials Project. By these energies the crystal can't form from H₂ at 1000 K and 1 bar (−0.71 eV for H), so the growth that needs the least of that gas is taken, whether or not it is the best.", "At a charge of 0 the defect can capture an electron from the conduction-band bottom, which frees 3.74 eV. Its luminescence isn't settled, since its levels aren't, so these numbers are only for information. The atoms then move, by 2.5 amu^½ Å in mass-weighted distance, and give 1.11 eV to phonons, so the emission peaks at 2.63 eV. Of that relaxation, 0.28 eV is the correction for the cell's size, mostly for the ions' polarisation beyond it. The motion and its forces are only those within the cell. By the forces that set off that motion, the phonons' mean energy is 134 meV, and so the Huang–Rhys factor is 8.3. That makes the band 0.91 eV wide at half its height in the cold, and 0.91 eV at 300 K. The two states' parabolas cross 1.6 eV up, which is the classical barrier to capture without light. Any error in HSE06's gap passes into these energies.", "At a charge of +4, +3, +2, +1 and −2 at least one starting structure didn't settle, or rearranged the whole cell, and is left out. Where Mn has a partly filled d or f shell, its levels are less sure, since r²SCAN misplaces such a shell.", "These further numbers aren't settled. States at a charge of +4, +3, +2 and +1 aren't counted, since the whole cell rearranged. If they are counted, then by r²SCAN's own states, at +4, +3, +2, +1, 0, −1 and −2, (+3/+2) lies 0.70 eV above the valence-band top, (+2/+1) lies 1.47 eV above the valence-band top, (+1/−1) lies 2.61 eV below the conduction-band bottom and the uncounted state at a charge of +4 misses being stable by 1.92 eV. The formation energy in mid-gap is then 3.76 eV, under the conditions of growth that favour the defect most."]}, "run_times": {"this_property": ["Our DFT code, r²SCAN single point (32 atoms, 3×3×3 k-mesh): 4 s on 4 vCPUs (AMD EPYC).", "Our DFT code, HSE06 single point (32 atoms, 16 k-points): 14 s on 16 vCPUs (Intel Xeon).", "Our DFT code, r²SCAN single point with band energies (32 atoms, 4×4×4 k-mesh, bands at 4 k-points): 4 s on 4 vCPUs (AMD EPYC).", "Our DFT code, r²SCAN DFPT Γ-point phonons, permittivity and Born charges with their ground state (32 atoms, 3×3×3 k-mesh, further k-points of its own for the field's response): 15 s on 16 vCPUs (AMD EPYC).", "pydefect, finite-size charge corrections, 46 runs: 2 to 4 s each on 4 vCPUs, summing to 2.2 min.", "Its runs, timed or not, include those on the perfect crystal, and any on an element, but not those behind its hull of competing phases."]}}